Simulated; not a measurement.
{"formula": "C7H14Br2O3", "space_group": "Pmn2_1", "property": "spin–orbit splittings at the band edges", "method": {"name": "r²SCAN with spin–orbit coupling", "program": "dft", "known_error": "In our tests on 11 semiconductors with no atom heavier than tellurium, r²SCAN's split-off energies were typically 5% under the measured ones (in Carrier and Wei, arXiv:cond-mat/0403409), while its gaps are usually too narrow, and its spin splittings have had only one test against measurement (Sakano et al., arXiv:1205.3005)."}, "notes": ["The bands, and so the gap, were made self-consistent with spin–orbit coupling, with no atom moved.", "Coordinates of k are in the reciprocal axes of the conventional cell.", "The remaining notes are on the crystal's structure and ground state.", "In a crystal of molecules, the gap in r²SCAN+rVV10 was typically 35 to 45% narrower than by G₀W₀ in our tests."], "structure": {"cell": {"a": 11.756, "b": 10.492, "c": 4.285}, "sites": [["C", "2a", 0, 0.0495, 0], ["C", "2a", 0, 0.5922, 0.3456], ["C", "2a", 0, 0.7276, 0.2339], ["C", "4b", 0.099, 0.4016, 0.3442], ["C", "4b", 0.2036, 0.3351, 0.2291], ["H", "2a", 0, -0.0192, 0.1881], ["H", "2a", 0, 0.1478, 0.0791], ["H", "2a", 0, 0.5859, 0.6026], ["H", "2a", 0, 0.7312, -0.0206], ["H", "4b", 0.0757, 0.7762, 0.3211], ["H", "4b", 0.0946, 0.4042, 0.601], ["H", "4b", 0.2066, 0.3354, -0.0253], ["H", "4b", 0.2041, 0.2368, 0.3123], ["H", "4b", 0.2213, 0.6162, 0.8193], ["O", "2a", 0, 0.3378, 0.234], ["O", "4b", 0.0984, 0.5291, 0.2339], ["Br", "4b", 0.1369, 0.0218, 0.7568]], "relaxed_in": "r²SCAN+rVV10", "starting_structure": "a measured one from the Crystallography Open Database"}, "values": {"r²SCAN_gap_without_the_coupling_eV": 4.42, "r²SCAN_gap_with_the_coupling_eV": 4.43, "valence_top_at": "zone-boundary point k = (0.5, 0.5, 0.5)", "conduction_bottom_at": "near k = (0.02, 0, 0.21)", "valence_spin_splitting_meV": 0, "conduction_spin_splitting_meV": 3}, "ground_state": {"method": "r²SCAN+rVV10", "program": "dft", "energy_above_hull_meV_per_atom": 183, "magnetic_order": "none"}, "notes_on_the_results": {"notes": ["Without the coupling, neither edge is a threefold level that lies clear of the other bands, so no split-off energy is given.", "Spins at the valence edge: the band's two branches lie within 1 meV of each other. At the zone-boundary point k = (0.5, 0.5, 0.5) the level is fourfold, or nearly, so no one linear coefficient describes it.", "Spins at the conduction edge: the band's two branches lie 2.9 meV apart. The edge is a valley away from the k-points at which time reversal makes them meet, so it has no linear coefficient.", "The remaining notes are on the crystal's structure and ground state.", "Its volume ends 8% smaller than in the measured structure from which it began. The calculation leaves out thermal and zero-point expansion."]}, "run_times": {"this_property": ["r²SCAN single point (52 atoms, 20 k-points): 16 s on 4 vCPUs (AMD EPYC).", "r²SCAN single point (52 atoms, 84 k-points): 24 s on 16 vCPUs (AMD EPYC).", "r²SCAN single point with band energies, 2 runs (52 atoms, 20 k-points): 24 s (bands at 48 k-points) and 28 s (bands at 57 k-points) on 16 vCPUs (AMD EPYC).", "r²SCAN+SOC single point with band energies (52 atoms, 20 k-points, with a search for the band edges over many further k-points): 1.7 min on 16 vCPUs (AMD EPYC).", "Together these used 49 vCPU-minutes."]}}